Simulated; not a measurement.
{"formula": "C17H18N2O", "space_group": "P-1", "property": "effective masses", "method": {"name": "r²SCAN+rVV10 without spin–orbit coupling or phonons, as the bare bands' conductivity masses, averaged over each edge's carriers at 300 K", "program": "The DFT code and BoltzTraP2 26.3.1"}, "notes": ["A carrier's mass is the harmonic mean over directions.", "The distance to the next band is the least at one k-point, among the states within 0.1 eV of the edge.", "Coordinates of k are in the reciprocal axes of the conventional cell.", "The remaining notes are on the crystal's structure and ground state.", "In a crystal of molecules, the gap in r²SCAN+rVV10 was typically 35 to 45% narrower than by G₀W₀ in our tests."], "values": {"electron_mass_mₑ": 12, "electron_masses_by_direction_mₑ": {"at 19° from a": 6.6, "at 23° from the normal to the ab plane": 22, "at 18° from b": 24}, "electron_density_of_states_mass_mₑ": 12, "effective_density_of_conduction_states_at_300_K_per_cm3": 9.8e+20, "conduction_bottom_at": "near k = (0.57, 0.26, 0.4)", "distance_to_the_next_conduction_band_eV": 0.01, "hole_mass_mₑ": 4.0, "hole_masses_by_direction_mₑ": {"at 15° from [110]": 2.1, "at 21° from [1−10]": 5.2, "at 20° from [01−1]": 13}, "hole_density_of_states_mass_mₑ": 4.0, "effective_density_of_valence_states_at_300_K_per_cm3": 2e+20, "valence_top_at": "zone-boundary point k = (0.5, 0, 0.5)", "distance_to_the_next_valence_band_eV": 0.04}, "structure": {"cell": {"a": 8.938, "b": 9.042, "c": 9.631, "alpha": 75.06, "beta": 63.33, "gamma": 75.24}, "sites": [["C", "2i", -0.0073, 0.338, 0.1729], ["C", "2i", 0.033, 0.0784, 0.3079], ["C", "2i", 0.0598, 0.8062, 0.762], ["C", "2i", 0.0931, 0.2463, 0.7635], ["C", "2i", 0.1357, 0.3664, 0.1773], ["C", "2i", 0.175, 0.1058, 0.3154], ["C", "2i", 0.2265, 0.2509, 0.2514], ["C", "2i", 0.2336, 0.5156, 0.3716], ["C", "2i", 0.2406, 0.1141, 0.7379], ["C", "2i", 0.245, 0.6457, 0.4152], ["C", "2i", 0.2715, 0.0327, 0.8726], ["C", "2i", 0.3805, 0.4156, 0.2946], ["C", "2i", 0.3946, 0.9042, 0.8726], ["C", "2i", 0.402, 0.6792, 0.3834], ["C", "2i", 0.4129, 0.825, 0.0215], ["C", "2i", 0.4521, 0.419, 0.6951], ["C", "2i", 0.4617, 0.5491, 0.7399], ["H", "2i", -0.0199, 0.2033, 0.7831], ["H", "2i", -0.0083, 0.9667, 0.361], ["H", "2i", 0.0782, 0.5703, 0.882], ["H", "2i", 0.0632, 0.2952, 0.8671], ["H", "2i", 0.1207, 0.3357, 0.6588], ["H", "2i", 0.1109, 0.4901, 0.3981], ["H", "2i", 0.1714, 0.8294, 0.7646], ["H", "2i", 0.1292, 0.7199, 0.4774], ["H", "2i", 0.1777, 0.4781, 0.1246], ["H", "2i", 0.1907, 0.0708, 0.9847], ["H", "2i", 0.2451, 0.0164, 0.3727], ["H", "2i", 0.3101, 0.8741, 0.1209], ["H", "2i", 0.3288, 0.3958, 0.7199], ["H", "2i", 0.3475, 0.6261, 0.7986], ["H", "2i", 0.4113, 0.7786, 0.4208], ["H", "2i", 0.4137, 0.7003, 0.0408], ["H", "2i", 0.4671, 0.162, 0.9817], ["H", "2i", 0.4984, 0.1008, 0.3665], ["O", "2i", 0.3252, 0.0791, 0.6033], ["N", "2i", 0.3719, 0.2797, 0.2552], ["N", "2i", 0.4977, 0.1546, 0.2594]], "relaxed_in": "r²SCAN+rVV10", "starting_structure": "a measured one from the Crystallography Open Database"}, "ground_state": {"method": "r²SCAN+rVV10", "program": "dft", "energy_above_hull_meV_per_atom": 187, "magnetic_order": "none"}, "notes_on_the_results": {"notes": ["The conduction band comes within 0.02 eV of its bottom at the zone-boundary point k = (0.5, 0, 0.5) too.", "The remaining notes are on the crystal's structure and ground state.", "Its volume ends 7% smaller than in the measured structure from which it began. The calculation leaves out thermal and zero-point expansion."], "on_the_method": {"known_error": "We have no test on crystals of molecules or on bands as narrow as its electrons' and holes', whose masses depend strongly on the functional, and whose real carriers often hop as small polarons."}}, "run_times": {"this_property": ["r²SCAN+rVV10 single point with band energies, 6 runs (76 atoms, 18 k-points): from 11 s (bands at 1 k-point) to 70 s (bands at 284 k-points) on 16 vCPUs, summing to 4.2 min.", "BoltzTraP2, band interpolation and Boltzmann transport (76 atoms, 7 bands, 342 irreducible k-points): 4 s on 4 vCPUs (AMD EPYC).", "Together these used 68 vCPU-minutes."]}}